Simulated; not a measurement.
{"formula": "Nb9O21(PO4)", "space_group": "I-4", "property": "Bader charges", "method": {"name": "r²SCAN, with Bader's analysis of the density", "program": "our DFT code", "known_error": "In our tests on over 100 crystals, our DFT code's and VASP's mean charges of an element differed by 0.01 e in the median, and by about 0.3 e at most, in perchlorates, where our DFT code's match a calculation with all the electrons."}, "notes": ["Sites are numbered by element in the order of the structure's list, and are given only where an element's atoms differ by 0.05 e or more.", "A Bader charge is not an oxidation state: in a salt it's usually smaller, and in an alloy it also counts how the atoms share the space.", "Our own script averages the atoms' charges, and gives any maximum of the density on a bond between two like atoms of a non-metal or metalloid to those atoms.", "The remaining notes are on the crystal's structure and ground state.", "The gap in r²SCAN is typically 20 to 30% too narrow, by our tests."], "values": {"mean_charges_e": {"Nb": 2.91, "P": 3.9, "O": -1.2}, "charges_of_unlike_sites_e": {"Nb1": 2.98, "Nb2": 2.9, "Nb3": 2.9, "O1": -1.12, "O2": -1.09, "O3": -1.47, "O4": -1.11, "O5": -1.23, "O6": -1.22, "O7": -1.13}, "mean_basin_volumes_Å3": {"Nb": 9.3, "P": 2.7, "O": 14.9}}, "structure": {"cell": {"a": 15.671, "c": 3.823}, "sites": [["Nb", "2a", 0, 0, 0], ["Nb", "8g", 0.1093, 0.2181, -0.0068], ["Nb", "8g", 0.1131, 0.6709, -0.0036], ["P", "2c", 0, 0.5, 0.25], ["O", "2b", 0, 0, 0.5], ["O", "8g", 0.0106, 0.7198, -0.0097], ["O", "8g", 0.0508, 0.4352, 0.469], ["O", "8g", 0.053, 0.116, -0.0023], ["O", "8g", 0.1128, 0.252, 0.4912], ["O", "8g", 0.1554, 0.3553, -0.0095], ["O", "8g", 0.1753, 0.7799, 0.0175]], "relaxed_in": "r²SCAN", "starting_structure": "a measured one from the Crystallography Open Database"}, "ground_state": {"method": "r²SCAN", "program": "our DFT code", "energy_above_hull_meV_per_atom": 0, "magnetic_order": "none"}, "notes_on_the_results": {"notes": ["The basins leave out 2% of the cell, where the density is under 0.001 electrons per bohr³."]}, "run_times": {"this_property": ["Our DFT code, r²SCAN single point with Bader charges (35 atoms, 80 k-points): 32 s on 16 vCPUs (AMD EPYC)."]}}